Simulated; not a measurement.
{"material": "amorphous Al₇₇La₂₃ oxynitride with 24% N", "nominal_atomic_percent": {"Al": 32.92, "La": 9.83, "N": 13.74, "O": 43.51}, "how_its_cells_were_made": "The learned potential PET-MAD-S 1.6 cooled 6 melts of about 102 atoms (starting temperature 3500 to 4200 K) at 77 to 93 K/ps, with its pressure corrected to DFT's, to 45% of their starting temperature, and then to 300 K in a few ps. VASP, in r²SCAN+rVV10 without spin, then relaxed each glass's atoms and volume at 0 K. Springs kept the hot anions from pairing. So fast a quench leaves more disorder than a real glass has, and the composition may really crystallise or unmix.", "cell": "Number 4 of 6. One cell's values scatter about the glass's.", "atoms_in_the_cell": {"Al": 34, "La": 10, "N": 14, "O": 45}, "structure": {"method": "A learned potential's quench, last relaxed in r²SCAN+rVV10 by our DFT code.", "cubic_cell_side_angstrom": 10.849, "positions_angstrom": {"Al": [[0.84, 4.07, 2.87], [0.98, 4.95, 7.8], [5.92, 5.17, 8.69], [1.26, 7.07, 2.65], [9.93, 3.02, 6.97], [1.16, 8.21, 0.32], [7.49, 4.59, 10.74], [0.75, 9.34, 4.79], [6.84, 7.57, 0.26], [9.26, 0.46, 7.64], [8.92, 8.91, 5.95], [3.26, 5.72, 4.3], [7.71, 7.42, 3.38], [4.02, 8.92, 10.59], [0.47, 10.47, 9.8], [4.01, 7.22, 1.79], [6.95, 2.07, 8.36], [7.97, 10.35, 10.11], [6.77, 3.63, 5.76], [4.01, 5.38, 6.94], [4.43, 2.86, 4.03], [6.72, 0.55, 5.62], [3.47, 0.08, 9.29], [3.69, 10.69, 4.89], [9.57, 5.89, 1.43], [5.14, 2.48, 10.35], [5.99, 3.34, 2.19], [3.03, 4.32, 1.42], [1.46, 0.53, 6.84], [5.08, 8.15, 4.29], [1.97, 3.3, 5.64], [4.54, 1.45, 7.06], [6.92, 6.49, 6.04], [3.15, 6.11, 9.93]], "La": [[2.19, 2.88, 9.33], [6.23, 9.12, 7.7], [2.01, 8.25, 7.68], [9.73, 2.35, 10.51], [10.04, 6.09, 5.24], [8.68, 2.49, 3.52], [9.6, 9.69, 2.13], [9.49, 7.04, 9.01], [5.7, 10.6, 2.18], [1.58, 0.99, 2.0]], "N": [[1.82, 10.67, 8.48], [6.27, 3.15, 4.02], [6.55, 3.52, 9.53], [5.25, 8.2, 0.83], [2.02, 5.44, 3.01], [6.02, 5.04, 6.77], [10.8, 7.22, 1.34], [6.23, 2.12, 6.67], [4.99, 10.73, 6.15], [4.29, 1.64, 8.88], [9.58, 0.0, 9.4], [8.34, 7.36, 6.89], [8.05, 10.42, 6.55], [4.35, 6.06, 8.61]], "O": [[4.28, 3.74, 2.49], [3.64, 5.85, 0.75], [3.56, 10.58, 0.22], [0.88, 7.68, 4.26], [0.39, 10.46, 3.53], [3.76, 3.47, 10.82], [1.66, 5.35, 9.45], [9.22, 5.02, 10.75], [3.55, 4.04, 5.01], [10.69, 1.3, 6.75], [0.7, 9.91, 0.68], [5.76, 1.94, 1.09], [4.48, 6.7, 3.43], [10.72, 3.68, 8.49], [7.34, 0.58, 3.93], [6.84, 0.48, 9.2], [6.85, 6.09, 10.04], [10.66, 9.19, 6.29], [1.47, 3.42, 1.33], [3.17, 6.53, 5.86], [7.41, 4.06, 1.53], [5.71, 7.77, 5.85], [0.38, 4.1, 6.12], [2.69, 1.79, 6.44], [0.87, 1.37, 10.48], [10.02, 4.77, 2.8], [6.49, 8.6, 3.35], [4.03, 9.42, 3.75], [7.66, 8.59, 9.87], [4.27, 9.38, 8.89], [8.02, 7.01, 1.63], [0.34, 8.5, 9.48], [8.65, 3.62, 5.77], [8.69, 2.16, 8.03], [9.94, 1.51, 1.85], [0.31, 6.5, 7.35], [7.63, 6.06, 4.46], [3.77, 1.24, 3.77], [1.19, 2.79, 4.03], [2.57, 4.25, 7.25], [7.74, 10.42, 0.99], [2.65, 7.84, 10.14], [2.11, 10.16, 5.65], [2.44, 8.07, 1.79], [9.03, 8.34, 4.19]]}}, "density": {"method": "The volume that VASP's r²SCAN+rVV10 gave after the learned potential's quench.", "known_error": "It was 4% from the measured density (root mean square) in 45 oxide glasses and dense films.", "g_per_cm3": 4.19}, "thermal_conductivity": {"method": "Calculated by the harmonic theory of Allen and Feldman, in r²SCAN+rVV10 without spin, by our plane-wave PAW DFT code. That relaxed the cell's atoms again at its volume, to 0.003 eV/Å, and found its force constants by perturbation theory, at 500 eV and Γ. They were interpolated to 4×4×4 wavevectors, with the long-ranged forces of the Born charges. A mode's diffusivity sums its couplings to the others by the heat flux, and we gave that sum's delta function a Gaussian's standard deviation of 1.3 meV, which is four spacings of the lower half of the modes. The modes have Bose–Einstein statistics, and the structure is frozen at every temperature. Anharmonicity, the long free paths of sound waves, any electrons' heat and a film's interfaces are left out.", "known_error": "It usually reads low, and it failed its check on films. For about 55 bulk oxide glasses at room temperature, it gave a median 0.8 of the measured value, and 0.65 to 1.1 for eight in ten. About a quarter of those were measured as diffusivities, which we multiplied by our own heat capacities. For 19 oxide and nitride films the median was 0.8 too, but that range was 0.5 to 1.6, and it predicted the changes between one laboratory's films no better than assuming none. In–Zn and In–Ga–Zn oxides read 0.45 to 0.75, and no oxide of Hf or Zr could be checked. Other temperatures are nearly unchecked, and the cold values can be much lower still, as Si₃N₄'s was at 100 K.", "at_300_k_w_per_m_k": 1.06, "along_x_y_and_z_at_300_k_w_per_m_k": [1.13, 0.998, 1.06], "by_temperature_w_per_m_k": {"100 K": 0.417, "150 K": 0.655, "200 K": 0.836, "250 K": 0.968, "300 K": 1.06, "400 K": 1.19, "500 K": 1.25, "600 K": 1.3}}, "dielectric_response": {"method": "Perturbation theory in r²SCAN+rVV10 by our DFT code, on a shifted 2×2×2 mesh, with the ions' part from the harmonic modes at Γ. One soft mode can dominate that part in a cell.", "known_error": "These weren't themselves checked against measurements. In 356 oxide cells both constants were a median 2% above those of a method in VASP, whose static constant erred by about 25% against measured oxides. That one was 1.6 to 1.8 times too high for five of nine films with much La or Zr, and only 0.4 to 0.6 of the four highest measured constants, those of Nb₂O₅, SrTa₂O₆, LaLuO₃ and a bismuth borate.", "electronic_dielectric_constant": 3.64, "static_dielectric_constant": 13.6, "mean_born_charges_e": {"Al": 2.63, "La": 3.99, "N": -2.37, "O": -2.13}}, "run_times": ["r²SCAN+rVV10 relaxation, perturbation theory with a field and Allen–Feldman sums in our DFT code (103 atoms): 409 s on 16 vCPUs (AMD EPYC)."]}